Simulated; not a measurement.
{"material": "amorphous Mg₀.₇Hf₀.₃O₁.₃ on monolayer WS₂", "family": "amorphous insulators on monolayer channels", "design": {"channel": "WS2", "host": "Mg", "guest": "Hf", "share": 0.3, "nitrogen": 0}, "what": "one periodic stack of amorphous Mg₀.₇Hf₀.₃O₁.₃ and monolayer WS₂, with two interfaces", "formula": "Hf17Mg39W12H8O77S24", "method": "A stack is periodic, with one perfect trigonal prismatic sheet of 12 formula units between the two faces of a film of the insulator. The film was melted and quenched alone by the learned potential PET-MAD, with every mass set to 25 u, and four hydrogens on each face, which extra anions balance (two H₂O in an oxide). Restraints kept it within 21 Å, the anions apart, and each hydrogen on an anion near its face. That potential, with D3's dispersion, laid the sheet on the film and set the stack's height. Then r²SCAN+rVV10 relaxed its atoms for up to about eight steps at Γ, and r²SCAN at one other k-point lined up the sheet and the film's middle by the potentials at their atoms. The insulator's edges are medians over 6 cells of the glass alone, which PET-MAD quenched and r²SCAN relaxed. They are from PBE0 with 1/ε∞ of exact exchange, in one snapshot of PET-MAD's zero-point and 300 K vibrations. The sheet is cut from the 2H crystal, as r²SCAN+rVV10 relaxes that. Its edges are the free sheet's in HSE06, each moved as spin–orbit coupling moves r²SCAN's. The code is our DFT code, but for the crystal, the spin–orbit shifts and the glass's ε∞, which are VASP's.", "check_against_measurements": {"summary": "This method failed its check, against 20 barriers for holes by photoemission on MoS₂ and WS₂ of one or more layers. A change of insulator was 1.31 eV off (root mean square), where 0.5 was allowed and predicting no change gives 1.28. The values were 1.0 eV off, and the worst, one each of TiO₂ and ZnO, 2.5 eV. Three changes of channel on silica were 0.95 eV off, against 0.57. Six conduction edges by internal photoemission were from 0.4 eV too low to 1.4 eV too high. These figures are from before hydrogen was tethered to the anions in the melt. The channel's gap, which the barrier for electrons subtracts, is unchecked, as are the density, the permittivity and the bonds.", "properties": {}}, "caveats": ["The barriers rest on the dipoles of the film's faces, which the potential and the assumed amount of hydrogen set, and the standard errors leave that out. The potential feels no long-range field, and nothing keeps a film unpolarised. So a stack's barriers are for the film's middle, between faces whose own can differ by 2 eV. An insulator that is grown on a sheet may meet it quite differently, and its screening of the sheet's gap isn't included.", "A stack has a gap if r²SCAN gives it over 0.3 eV at its one k-point. The others are averaged in, and the mean is unsound if they are the majority.", "By our own rule, a cell is partly crystallised if its cations' strongest Bragg peak is over half a perfect crystal's. Glassy ones have 0.15 to 0.4 of it, and some lie between.", "The hybrid's gaps of these glasses can miss those of real films by about 2 eV either way. Silica's is 9.9 eV against a measured 8.9 (Afanas'ev and Stesmans, 2000).", "The quick quench leaves defects in some films, such as molecules of water, or silicon with under four anions."], "this_stack": {"electron_barrier_ev": 2.585, "hole_barrier_ev": 1.321, "r2scan_gap_at_one_k_point_ev": 1.967}, "mean_of_all_stacks": {"electron_barrier_ev": 2.588, "hole_barrier_ev": 1.318, "percent_with_a_gap": 100.0}, "partly_crystallised": false, "strongest_bragg_peak_of_the_cations": 0.235, "closest_pair_across_without_hydrogen": {"atoms": "S–O", "angstrom": 2.61}, "hydrogens_on_no_anion": 0, "oxygens_with_two_or_more_hydrogens": 0, "quench_ps": 15.0, "structure_from_learned_potential": {"lattice_angstrom": [[10.97, 0.0, 0.0], [-5.485, 9.5, 0.0], [0.0, 0.0, 23.805]], "sites_fractional": [["W", 0.1623, 0.6439, 0.072], ["S", 0.829, 0.3105, 0.0058], ["S", 0.8272, 0.3075, 0.1371], ["W", 0.3282, 0.9774, 0.072], ["S", 0.9955, 0.6448, 0.0065], ["S", 0.9972, 0.6448, 0.1377], ["W", 0.1621, 0.1442, 0.0722], ["S", 0.8286, 0.8081, 0.0081], ["S", 0.8285, 0.811, 0.1388], ["W", 0.328, 0.4776, 0.0724], ["S", 0.9953, 0.143, 0.0063], ["S", 0.995, 0.1434, 0.1377], ["W", 0.4947, 0.812, 0.0712], ["S", 0.1624, 0.4771, 0.0064], ["S", 0.1612, 0.4769, 0.138], ["W", 0.4938, 0.3085, 0.0716], ["S", 0.1602, 0.9769, 0.0067], ["S", 0.1625, 0.9788, 0.1382], ["W", 0.6619, 0.6455, 0.0725], ["S", 0.329, 0.3117, 0.007], ["S", 0.329, 0.3111, 0.1377], ["W", 0.8282, 0.9762, 0.0721], ["S", 0.4955, 0.6436, 0.0064], ["S", 0.4934, 0.6472, 0.1369], ["W", 0.6611, 0.1426, 0.0712], ["S", 0.3276, 0.8107, 0.0059], ["S", 0.3285, 0.8115, 0.1375], ["W", 0.8308, 0.4768, 0.0716], ["S", 0.4944, 0.1434, 0.0057], ["S", 0.4954, 0.1439, 0.1375], ["W", 0.9955, 0.8107, 0.0731], ["S", 0.6629, 0.4783, 0.0073], ["S", 0.6611, 0.4754, 0.135], ["W", 0.9954, 0.3101, 0.0719], ["S", 0.663, 0.9763, 0.0053], ["S", 0.6614, 0.9772, 0.1372], ["Mg", 0.0606, 0.2261, 0.4548], ["O", 0.5791, 0.3672, 0.6672], ["Mg", 0.6684, 0.4867, 0.2933], ["O", 0.9577, 0.0314, 0.4819], ["Mg", 0.6987, 0.7564, 0.7086], ["O", 0.1926, 0.8408, 0.6048], ["Mg", 0.3739, 0.2349, 0.627], ["Hf", 0.7061, 0.8999, 0.8576], ["O", 0.2769, 0.5832, 0.4321], ["O", 0.0996, 0.8256, 0.7351], ["Mg", 0.0009, 0.8765, 0.4479], ["O", 0.5989, 0.2884, 0.3005], ["O", 0.3528, 0.7903, 0.7889], ["Mg", 0.3735, 0.9236, 0.6539], ["Hf", 0.3768, 0.2139, 0.4948], ["O", 0.8489, 0.1163, 0.6006], ["O", 0.5269, 0.7149, 0.8599], ["O", 0.3766, 0.1031, 0.8006], ["O", 0.9066, 0.2181, 0.7262], ["O", 0.5196, 0.563, 0.4598], ["O", 0.7504, 0.1054, 0.2734], ["O", 0.6397, 0.7, 0.6229], ["O", 0.01, 0.5301, 0.7101], ["O", 0.6467, 0.8098, 0.5214], ["O", 0.0841, 0.9439, 0.3762], ["Mg", 0.5491, 0.04, 0.5472], ["Mg", 0.8826, 0.5741, 0.5082], ["O", 0.0626, 0.3435, 0.5178], ["Mg", 0.0504, 0.9977, 0.5461], ["Mg", 0.1726, 0.1409, 0.3456], ["O", 0.6139, 0.041, 0.856], ["O", 0.2864, 0.714, 0.6713], ["O", 0.3903, 0.8761, 0.5028], ["O", 0.7676, 0.4823, 0.4355], ["O", 0.9733, 0.7901, 0.5244], ["O", 0.8171, 0.4792, 0.2406], ["O", 0.0105, 0.0601, 0.2937], ["Mg", 0.1125, 0.4624, 0.3513], ["Mg", 0.9494, 0.5846, 0.3895], ["Mg", 0.7219, 0.9036, 0.5996], ["Mg", 0.7609, 0.2835, 0.2647], ["Hf", 0.7524, 0.2877, 0.4459], ["Mg", 0.4369, 0.72, 0.4825], ["O", 0.574, 0.3494, 0.8803], ["Mg", 0.9815, 0.6338, 0.2765], ["Mg", 0.1731, 0.693, 0.7483], ["Mg", 0.1141, 0.928, 0.6619], ["O", 0.9804, 0.3667, 0.2865], ["Mg", 0.3913, 0.2609, 0.8434], ["O", 0.8362, 0.6274, 0.3358], ["Mg", 0.6743, 0.4747, 0.8162], ["O", 0.8732, 0.1132, 0.8293], ["Hf", 0.2338, 0.3801, 0.5689], ["O", 0.7709, 0.6273, 0.7308], ["O", 0.7806, 0.9593, 0.6894], ["O", 0.1232, 0.6563, 0.3353], ["O", 0.3365, 0.4205, 0.6498], ["O", 0.0897, 0.0919, 0.7074], ["O", 0.498, 0.6486, 0.7232], ["Hf", 0.5093, 0.6492, 0.2948], ["O", 0.3679, 0.9462, 0.3716], ["Mg", 0.5076, 0.2216, 0.7368], ["Mg", 0.1906, 0.8805, 0.3278], ["O", 0.4816, 0.3884, 0.7789], ["Mg", 0.8484, 0.7215, 0.5951], ["Mg", 0.3281, 0.7347, 0.3645], ["O", 0.0951, 0.4212, 0.625], ["O", 0.3579, 0.252, 0.393], ["O", 0.1315, 0.2913, 0.3762], ["Hf", 0.3974, 0.6394, 0.7935], ["O", 0.6893, 0.0838, 0.4833], ["Hf", 0.6443, 0.9687, 0.3309], ["O", 0.2637, 0.3182, 0.4792], ["Mg", 0.0841, 0.3973, 0.7126], ["Hf", 0.3526, 0.4438, 0.4038], ["Mg", 0.6894, 0.5982, 0.408], ["O", 0.7188, 0.5499, 0.5508], ["O", 0.7045, 0.816, 0.3068], ["O", 0.1731, 0.1749, 0.588], ["Mg", 0.0999, 0.5132, 0.4741], ["Mg", 0.0189, 0.0735, 0.8776], ["O", 0.8008, 0.3579, 0.5251], ["Mg", 0.4859, 0.4635, 0.7062], ["Mg", 0.4588, 0.9865, 0.8003], ["O", 0.2995, 0.0891, 0.2988], ["Mg", 0.9147, 0.3084, 0.5744], ["O", 0.4779, 0.173, 0.5618], ["O", 0.8456, 0.9204, 0.9085], ["O", 0.0872, 0.6046, 0.544], ["O", 0.9107, 0.6066, 0.6306], ["O", 0.8501, 0.6363, 0.8442], ["O", 0.9534, 0.3999, 0.4121], ["Mg", 0.6572, 0.3552, 0.585], ["O", 0.5625, 0.9694, 0.6213], ["O", 0.0357, 0.8257, 0.2715], ["Mg", 0.2024, 0.0288, 0.7596], ["O", 0.039, 0.9873, 0.8088], ["O", 0.3178, 0.5401, 0.3311], ["O", 0.8105, 0.7994, 0.4155], ["Hf", 0.9153, 0.8643, 0.3222], ["O", 0.3752, 0.5966, 0.5584], ["O", 0.5491, 0.8443, 0.4116], ["Hf", 0.4686, 0.1648, 0.3578], ["O", 0.7325, 0.3579, 0.7697], ["Mg", 0.9279, 0.7764, 0.7854], ["Hf", 0.1831, 0.8157, 0.5184], ["O", 0.4347, 0.3765, 0.556], ["O", 0.2048, 0.4999, 0.7753], ["O", 0.949, 0.9145, 0.6167], ["O", 0.8266, 0.0489, 0.3801], ["Mg", 0.0018, 0.1056, 0.6388], ["O", 0.4637, 0.8069, 0.2968], ["O", 0.7677, 0.8488, 0.786], ["O", 0.2155, 0.2247, 0.8821], ["Hf", 0.0987, 0.6166, 0.6293], ["Mg", 0.4089, 0.6338, 0.6476], ["O", 0.5988, 0.0852, 0.7381], ["O", 0.2131, 0.0155, 0.496], ["O", 0.3322, 0.0744, 0.681], ["O", 0.5231, 0.1971, 0.4479], ["O", 0.6407, 0.1355, 0.3758], ["Mg", 0.5021, 0.991, 0.4364], ["Mg", 0.9379, 0.1757, 0.3161], ["O", 0.561, 0.5403, 0.2407], ["O", 0.0723, 0.698, 0.45], ["Hf", 0.5639, 0.5908, 0.5453], ["Hf", 0.7273, 0.1161, 0.6712], ["Hf", 0.9234, 0.0457, 0.7575], ["O", 0.7753, 0.307, 0.6396], ["Hf", 0.756, 0.9351, 0.4524], ["Hf", 0.7998, 0.475, 0.6983], ["O", 0.5396, 0.526, 0.351], ["Mg", 0.7691, 0.207, 0.7948], ["H", 0.3097, 0.1084, 0.2592], ["H", 0.8072, 0.4915, 0.2012], ["H", 0.0292, 0.3862, 0.2509], ["H", 0.5837, 0.5595, 0.2015], ["H", 0.2374, 0.292, 0.9117], ["H", 0.6009, 0.3721, 0.9187], ["H", 0.6008, 0.0777, 0.8909], ["H", 0.8616, 0.6668, 0.8825]]}, "structure_after_r2scan": {"lattice_angstrom": [[10.97, 0.0, 0.0], [-5.485, 9.5, 0.0], [0.0, 0.0, 23.805]], "sites_fractional": [["W", 0.1625, 0.6329, 0.0687], ["S", 0.8286, 0.2989, 0.0031], ["S", 0.8278, 0.2971, 0.1349], ["W", 0.3275, 0.9656, 0.0689], ["S", 0.9951, 0.6337, 0.0034], ["S", 0.9978, 0.6333, 0.1351], ["W", 0.1617, 0.1327, 0.0698], ["S", 0.8276, 0.797, 0.0051], ["S", 0.8283, 0.7996, 0.1371], ["W", 0.3278, 0.4653, 0.0694], ["S", 0.9945, 0.1313, 0.0039], ["S", 0.9947, 0.1322, 0.1358], ["W", 0.4943, 0.8004, 0.0682], ["S", 0.1617, 0.4649, 0.0031], ["S", 0.1611, 0.4658, 0.1352], ["W", 0.4938, 0.2975, 0.0693], ["S", 0.1595, 0.9653, 0.0035], ["S", 0.1624, 0.9666, 0.1358], ["W", 0.6614, 0.6337, 0.0705], ["S", 0.3286, 0.2989, 0.0038], ["S", 0.3284, 0.2991, 0.1358], ["W", 0.8279, 0.9647, 0.0698], ["S", 0.4953, 0.632, 0.0032], ["S", 0.4915, 0.6355, 0.1343], ["W", 0.6612, 0.1316, 0.069], ["S", 0.3276, 0.7997, 0.0023], ["S", 0.3283, 0.7997, 0.1348], ["W", 0.8301, 0.4658, 0.0692], ["S", 0.4945, 0.132, 0.0029], ["S", 0.4944, 0.1311, 0.1352], ["W", 0.9945, 0.7991, 0.0705], ["S", 0.6627, 0.4678, 0.0049], ["S", 0.6607, 0.4634, 0.1337], ["W", 0.9949, 0.2984, 0.0693], ["S", 0.6631, 0.9659, 0.0029], ["S", 0.6602, 0.965, 0.1351], ["Mg", 0.0622, 0.2301, 0.4559], ["O", 0.5796, 0.3705, 0.667], ["Mg", 0.6702, 0.4915, 0.2948], ["O", 0.9586, 0.0346, 0.4819], ["Mg", 0.6969, 0.7574, 0.7095], ["O", 0.1913, 0.8446, 0.6058], ["Mg", 0.3757, 0.2375, 0.6275], ["Hf", 0.7044, 0.8999, 0.8577], ["O", 0.2752, 0.583, 0.432], ["O", 0.0962, 0.8274, 0.7356], ["Mg", 0.0037, 0.8793, 0.4481], ["O", 0.5948, 0.2933, 0.3014], ["O", 0.3494, 0.7921, 0.7901], ["Mg", 0.3714, 0.9271, 0.6547], ["Hf", 0.3763, 0.2151, 0.4956], ["O", 0.8487, 0.1196, 0.6019], ["O", 0.5252, 0.715, 0.8605], ["O", 0.3743, 0.1045, 0.8032], ["O", 0.9068, 0.2205, 0.7266], ["O", 0.5201, 0.5673, 0.4601], ["O", 0.7535, 0.1077, 0.2729], ["O", 0.6383, 0.701, 0.6238], ["O", 0.0096, 0.5317, 0.7117], ["O", 0.65, 0.8126, 0.5219], ["O", 0.0857, 0.9441, 0.3759], ["Mg", 0.5491, 0.0407, 0.5477], ["Mg", 0.8829, 0.5766, 0.5088], ["O", 0.063, 0.3464, 0.5189], ["Mg", 0.0506, 0.0006, 0.5462], ["Mg", 0.1738, 0.1424, 0.3465], ["O", 0.6082, 0.0343, 0.8585], ["O", 0.2852, 0.7171, 0.6726], ["O", 0.3903, 0.8774, 0.5029], ["O", 0.7672, 0.4836, 0.4356], ["O", 0.974, 0.7929, 0.5252], ["O", 0.8206, 0.4755, 0.2425], ["O", 0.0121, 0.0624, 0.2941], ["Mg", 0.1168, 0.467, 0.3542], ["Mg", 0.9515, 0.587, 0.3907], ["Mg", 0.7297, 0.9064, 0.6007], ["Mg", 0.7603, 0.2844, 0.2763], ["Hf", 0.7531, 0.2903, 0.4468], ["Mg", 0.4372, 0.721, 0.4826], ["O", 0.5679, 0.3639, 0.8804], ["Mg", 0.9817, 0.6351, 0.2783], ["Mg", 0.1705, 0.6974, 0.7492], ["Mg", 0.1113, 0.9313, 0.6625], ["O", 0.9784, 0.3689, 0.2918], ["Mg", 0.3876, 0.2657, 0.843], ["O", 0.8395, 0.6301, 0.336], ["Mg", 0.6723, 0.482, 0.8143], ["O", 0.8696, 0.1135, 0.8296], ["Hf", 0.235, 0.3842, 0.5697], ["O", 0.7649, 0.6251, 0.7333], ["O", 0.7765, 0.9599, 0.6907], ["O", 0.1258, 0.6598, 0.3358], ["O", 0.3369, 0.4254, 0.6498], ["O", 0.0863, 0.0903, 0.7071], ["O", 0.4963, 0.6522, 0.7241], ["Hf", 0.5119, 0.6518, 0.2956], ["O", 0.371, 0.9491, 0.3713], ["Mg", 0.5054, 0.2248, 0.7382], ["Mg", 0.1925, 0.8818, 0.3272], ["O", 0.4776, 0.3865, 0.7772], ["Mg", 0.8487, 0.7237, 0.5952], ["Mg", 0.3317, 0.7384, 0.3648], ["O", 0.0953, 0.4247, 0.626], ["O", 0.3584, 0.2547, 0.3934], ["O", 0.1316, 0.2921, 0.3767], ["Hf", 0.3951, 0.6422, 0.7939], ["O", 0.689, 0.0852, 0.483], ["Hf", 0.6469, 0.9711, 0.3307], ["O", 0.2652, 0.3212, 0.4795], ["Mg", 0.0849, 0.4002, 0.7139], ["Hf", 0.3548, 0.4459, 0.4044], ["Mg", 0.6902, 0.6014, 0.4094], ["O", 0.7194, 0.5527, 0.551], ["O", 0.707, 0.8183, 0.307], ["O", 0.1751, 0.1775, 0.588], ["Mg", 0.1007, 0.5165, 0.4757], ["Mg", 0.0157, 0.0783, 0.8762], ["O", 0.8008, 0.3598, 0.5258], ["Mg", 0.4865, 0.4675, 0.7055], ["Mg", 0.4578, 0.989, 0.8017], ["O", 0.3008, 0.0908, 0.2992], ["Mg", 0.9152, 0.3112, 0.5755], ["O", 0.477, 0.1743, 0.562], ["O", 0.8434, 0.9243, 0.9103], ["O", 0.0871, 0.6073, 0.5456], ["O", 0.9101, 0.6105, 0.6324], ["O", 0.8481, 0.6395, 0.8462], ["O", 0.9544, 0.402, 0.4133], ["Mg", 0.6575, 0.3575, 0.5854], ["O", 0.5599, 0.9729, 0.6225], ["O", 0.0363, 0.8266, 0.27], ["Mg", 0.2018, 0.0308, 0.7603], ["O", 0.0384, 0.9903, 0.8095], ["O", 0.3203, 0.542, 0.3314], ["O", 0.813, 0.8025, 0.415], ["Hf", 0.9169, 0.866, 0.3224], ["O", 0.3753, 0.5996, 0.5583], ["O", 0.5492, 0.8461, 0.4111], ["Hf", 0.4682, 0.1666, 0.359], ["O", 0.7322, 0.3617, 0.771], ["Mg", 0.9258, 0.7784, 0.7867], ["Hf", 0.1833, 0.8181, 0.5196], ["O", 0.4354, 0.3795, 0.5564], ["O", 0.2047, 0.4971, 0.7781], ["O", 0.9442, 0.918, 0.6163], ["O", 0.826, 0.0501, 0.3805], ["Mg", 0.0048, 0.1125, 0.6384], ["O", 0.4659, 0.8085, 0.2965], ["O", 0.7684, 0.8498, 0.7867], ["O", 0.2107, 0.2343, 0.8813], ["Hf", 0.0975, 0.6188, 0.6307], ["Mg", 0.4104, 0.6401, 0.6475], ["O", 0.5996, 0.0886, 0.7401], ["O", 0.2131, 0.0174, 0.496], ["O", 0.332, 0.078, 0.6828], ["O", 0.5229, 0.1981, 0.4482], ["O", 0.645, 0.1425, 0.3742], ["Mg", 0.5035, 0.9928, 0.4368], ["Mg", 0.9432, 0.1791, 0.3195], ["O", 0.5755, 0.5544, 0.239], ["O", 0.0735, 0.7004, 0.451], ["Hf", 0.564, 0.5926, 0.5459], ["Hf", 0.7249, 0.1171, 0.6718], ["Hf", 0.9219, 0.0475, 0.7572], ["O", 0.7746, 0.3091, 0.6409], ["Hf", 0.7575, 0.937, 0.4531], ["Hf", 0.7984, 0.476, 0.6989], ["O", 0.5425, 0.529, 0.3511], ["Mg", 0.7714, 0.212, 0.794], ["H", 0.3116, 0.1138, 0.2599], ["H", 0.8002, 0.4766, 0.2033], ["H", 0.0208, 0.3877, 0.255], ["H", 0.6221, 0.5969, 0.2043], ["H", 0.2264, 0.3206, 0.8982], ["H", 0.6003, 0.3906, 0.9181], ["H", 0.5948, 0.0686, 0.8939], ["H", 0.8544, 0.6706, 0.8843]]}, "definitions": "The barrier for holes is the channel's valence edge less the insulator's, and that for electrons is the insulator's conduction edge less the channel's. By our own rule, the glass's valence edge passes over one filled level for every 20 anions, which in oxides usually puts it 0.2 to 0.7 eV under the highest, and with nitrogen can put it further. Its conduction edge passes over up to as many empty levels that are spread over fewer than ten atoms.", "run_times": ["r²SCAN and HSE06 on the channel in our DFT code, 2 runs (3 to 12 atoms): 22 to 28 s each on 16 vCPUs (AMD EPYC, Intel Xeon).", "melt, quench and vibrations of the glass with PET-MAD, 6 runs (115 atoms): 2,476 to 5,601 s each on 4 vCPUs (AMD EPYC).", "r²SCAN relaxation of the glass in our DFT code, 6 runs (115 atoms): 113 to 581 s each on 16 vCPUs (AMD EPYC, Intel Xeon).", "levels of the glass in our DFT code, once with HSE06 and twice with dielectric-dependent PBE0, 6 runs (115 atoms): 352 to 670 s each on 16 vCPUs (AMD EPYC, Intel Xeon).", "melt and quench of the film with PET-MAD, 16 runs (141 atoms): 2,370 to 2,700 s each on 4 vCPUs (AMD EPYC).", "relaxation of the sheet on the film with PET-MAD and D3, 16 runs (177 atoms): 477 to 722 s each on 4 vCPUs (AMD EPYC, Intel Xeon).", "r²SCAN+rVV10 relaxation of the stack in our DFT code, 16 runs (177 atoms): 84 to 195 s each on 16 vCPUs (AMD EPYC, Intel Xeon)."]}